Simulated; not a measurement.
{"formula": "Ti6PtGa", "space_group": "Pm-3", "property": "electric field gradients and quadrupole couplings", "method": {"name": "r²SCAN", "program": "dft", "known_error": "In our tests on 74 crystals, none a known magnet or with a U, 83 quadrupole couplings lay typically 10% from the measured ones, but small ones can be far off, and in four salts with nearly degenerate d orbitals Fe's Mössbauer splittings were mostly 1.6 to 3 times too large."}, "notes": ["The gradients are for atoms at rest. Vzz is the tensor's principal value of largest size. A coupling is the size of eQVzz/h, for the isotope's tabulated quadrupole moment Q (Stone, IAEA, INDC(NDS)-0833, 2021).", "Spin–orbit coupling is left out, which can move the gradients at and beside Pt. In our tests it moved some heavy elements' by next to nothing, and Bi's in Bi₂Se₃ by over half.", "The gradients are those of the magnetic state, whose order, uneven filling of the orbitals or slight distortion can give a site a gradient or an asymmetry that the structure's symmetry forbids. Where it makes a site's atoms differ, the largest is given. An NQR line leaves out the hyperfine field of that order, which would split it."], "caution": "Some of these results are doubtful; see the notes after them.", "values": {"sites": {"Ti": {"Vzz_1e21_V_per_m2": -3.97, "asymmetry": 0.87, "Vzz_axis": "along ⟨100⟩", "isotope": "49Ti", "quadrupole_coupling_size_MHz": 23.7, "highest_NQR_line_MHz": 4.66}, "Pt": {"Vzz_1e21_V_per_m2": 0.0}, "Ga": {"Vzz_1e21_V_per_m2": 0.0}}}, "structure": {"cell": {"a": 5.04}, "sites": [["Ti", "6f", 0.2451, 0, 0.5], ["Pt", "1a", 0, 0, 0], ["Ga", "1b", 0.5, 0.5, 0.5]], "relaxed_in": "r²SCAN", "starting_structure": "a calculated one from the Open Quantum Materials Database"}, "ground_state": {"method": "r²SCAN", "program": "dft", "energy_above_hull_meV_per_atom": 10, "magnetic_order": "ferromagnetic", "kind_of_order_is_decided_in_this_method": false}, "notes_on_the_results": {"notes": ["Where the asymmetry is near 1, Vzz's sign and axis say little.", "The remaining notes are on the crystal's structure and ground state.", "The magnetic order is undecided, since the lowest states are too close to rank with confidence. DFT often gives a metal weak moments that the real one lacks, so this one's may not be real."]}, "run_times": {"this_property": ["r²SCAN single point with electric field gradients, 2 runs (8 atoms, spin-polarised): 26 s (1,458 k-points) and 49 s (3,456 k-points) on 16 vCPUs (AMD EPYC)."]}}